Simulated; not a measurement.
{"formula": "Ba3(BO3)2", "space_group": "C2/m", "property": "refractive index and optical absorption", "method": {"name": "r²SCAN by independent particles, moved to HSE06's gap, without excitons, local fields, phonons or spin–orbit coupling", "program": "dft", "known_error": "In our tests on 54 crystals with direct gaps over 1.2 eV, it missed the refractive index measured below the gap by 3% on average, while Abbe numbers were about a quarter too high, and absorption near the edge was often only half the measured."}, "notes": ["The remaining notes are on the crystal's structure and ground state.", "The gap in r²SCAN is typically 20 to 30% too narrow, by our tests."], "caution": "The crystal's structure or ground state is in some doubt; see the notes after the results.", "values": {"refractive_index_at_long_wavelengths": 1.76, "electronic_permittivity": 3.09, "refractive_index_at_589_nm": 1.78, "refractive_index_at_589_nm_by_polarisation": {"at 11° from c": 1.74, "along b": 1.79, "at 17° from a": 1.81}, "birefringence_at_long_wavelengths": 0.062, "birefringence_at_589_nm": 0.066, "abbe_number": 52, "onset_of_direct_absorption_at_1_per_μm_eV": 5.7, "onset_above_band_gap_eV": 1.09, "onset_of_direct_absorption_at_10_per_μm_eV": 6.74, "direct_absorption_at_589_nm_per_μm": 0, "efficiency_of_an_ideal_solar_cell_0.5_μm_thick_by_direct_absorption_percent": 0.0}, "measured": ["Measured on Ba3(BO3)2 (phase not stated): refractive index 1.756 (at 589 nm, least principal value).", "Measured on Ba3(BO3)2 (phase not stated): refractive index 1.768 (at 589 nm, greatest principal value)."], "structure": {"cell": {"a": 9.878, "b": 5.462, "c": 7.24, "beta": 117.85}, "sites": [["Ba", "2a", 0, 0, 0], ["Ba", "4i", 0.1989, 0, 0.6708], ["B", "4i", 0.4614, 0, 0.2697], ["O", "4i", 0.3037, 0, 0.1667], ["O", "8j", 0.0433, 0.2816, 0.317]], "relaxed_in": "r²SCAN", "starting_structure": "a calculated one from the Alexandria database"}, "ground_state": {"method": "r²SCAN", "program": "dft", "energy_above_hull_meV_per_atom": 32, "magnetic_order": "none"}, "notes_on_the_results": {"notes": ["Every transition is moved up by 1.10 eV, which makes the least direct gap 4.61 eV, as in HSE06. That is also its band gap.", "The transition across r²SCAN's least direct gap, at Γ, is weak: its Kane energy 2|p|²/m is 0.01 eV, as a mean over polarisations. The first transition at that point whose mean Kane energy is 1 eV or more lies 2.43 eV higher.", "Direct absorption that is under 1 per μm, but can still matter in a thick piece, begins at the least direct gap of 4.61 eV.", "Some polarisation reaches 1 per μm at 5.50 eV, and at 5.92 eV all of them do, a spread of 0.42 eV. The first polarisation lies along b and the last at 6° from a, 90° apart.", "Up to 12 eV, the mean ε₂, smoothed by 0.1 eV, has a peak of 3.8 at 9.0 eV.", "The onsets share the error of HSE06's gap. In our tests on crystals other than halides to which it gave 4 to 6 eV, HSE06 missed 14 measured band gaps by 0.4 eV on average, nearly always too narrow, and 28 edges of absorption by as much, either way.", "The remaining notes are on the crystal's structure and ground state.", "The crystal lies 32 meV per atom above another structure of this formula, one from our own calculations in space group C2/c."]}, "run_times": {"this_property": ["HSE06 single point with band energies (11 atoms, 30 k-points, bands at 5 k-points): 8 s on 16 vCPUs (AMD EPYC).", "r²SCAN single point with independent-particle optics (11 atoms, 100 k-points, 88 bands, k·p interpolation between the k-points): 43 s on 4 vCPUs (AMD EPYC).", "r²SCAN single point with independent-particle optics (11 atoms, 100 k-points, 1 k-point for the optics, 36 empty bands): 13 s on 4 vCPUs (AMD EPYC).", "Together these used 5.9 vCPU-minutes."]}}